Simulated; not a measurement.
{"formula": "ZnAl2Se3S", "space_group": "P1", "property": "band gap", "method": {"name": "HSE06, without phonons or spin–orbit coupling, but for the values that name the coupling", "program": "dft", "known_error": "In our tests on 150 semiconductors to which it gave 1 to 4 eV, HSE06 missed the measured gap by 0.3 eV on average, and was up to about 1 eV too narrow in ionic ones."}, "notes": ["Coordinates of k are in the reciprocal axes of the conventional cell."], "structure": {"cell": {"a": 5.504, "b": 5.517, "c": 6.625, "alpha": 114.62, "beta": 113.78, "gamma": 90.62}, "sites": [["Zn", "1a", 0, 0, 0], ["Al", "1a", 0.5109, 0.5101, 0.9999], ["Al", "1a", 0.7537, 0.2659, 0.5098], ["Se", "1a", 0.1349, 0.1237, 0.7368], ["Se", "1a", 0.3843, 0.8765, 0.2668], ["Se", "1a", 0.8911, 0.4033, 0.2669], ["S", "1a", 0.63, 0.6201, 0.7523]], "relaxed_in": "r²SCAN", "starting_structure": "a calculated one from the Open Quantum Materials Database"}, "values": {"band_gap_eV": 3.44, "gap_type": "indirect, but nearly direct", "valence_top_at": "zone-boundary point k = (0.5, −0.5, 0)", "conduction_bottom_at": "Γ", "least_direct_gap_eV": 3.47, "least_direct_gap_at": "Γ", "band_gap_with_spin_orbit_eV": 3.4}, "ground_state": {"method": "r²SCAN", "program": "dft", "energy_above_hull_meV_per_atom": 6, "band_gap_eV": 2.97, "magnetic_order": "none"}, "notes_on_the_results": {"notes": ["The gap with spin–orbit coupling is HSE06's, less the 0.04 eV that the coupling takes from the gap in r²SCAN on this structure.", "In r²SCAN the coupling makes the gap direct."]}, "run_times": {"this_property": ["HSE06 single point (7 atoms, 4×4×4 k-mesh): 16 s on 16 vCPUs (AMD EPYC).", "r²SCAN+SOC single point with band energies (7 atoms, 4×4×4 k-mesh, with a search for the band edges over many further k-points): 25 s on 16 vCPUs (AMD EPYC).", "Together these used 11 vCPU-minutes.", "Of these, the runs added for a study of the band edges with spin–orbit coupling (methods run: r²SCAN+SOC) used 6.7 vCPU-minutes.", "A calculation may also rest on runs that weren't added for it."]}}